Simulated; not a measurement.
{"formula": "Fe3P", "space_group": "I-4", "property": "the elastic constants, and the bulk, shear and Young's moduli", "method": {"name": "small strains, starting from the crystal as relaxed in optB86b-vdW", "program": "VASP 6.6.1", "run_in": "optB86b-vdW", "as_run": ["VASP strained the relaxed crystal, in optB86b-vdW."], "in_general": "The cell is strained slightly along each independent direction, its atoms are relaxed, and the elastic constants are read from the stresses, in the ground state's own method and magnetic order. The moduli are Hill's means for a dense polycrystal at 0 K. They say how a perfect crystal gives at first, and nothing of when it yields or breaks. Our DFT code, VASP or ABINIT gives the forces and stresses, and our own scripts fit the constants to them. Outside our DFT code they also relax the atoms, and they correct VASP's stress for its cutoff."}, "notes": ["VASP strained the relaxed crystal, in optB86b-vdW."], "structure": {"cell": {"a": 8.979, "c": 4.349}, "sites": [["Fe", "8g", 0.0312, 0.1377, 0.2395], ["Fe", "8g", 0.0781, 0.6059, 0.0172], ["Fe", "8g", 0.1703, 0.7202, 0.491], ["P", "8g", 0.0449, 0.2094, 0.7435]], "relaxed_in": "optB86b-vdW", "starting_structure": "a calculated one from the Materials Project"}, "values": {"bulk_modulus_in_GPa": null, "shear_modulus_in_GPa": null, "Young's_modulus_in_GPa": null}, "notes_on_the_results": {"notes": ["Stiffness: no result. A strained cell's calculation didn't finish."]}, "run_times": {"this_calculation": ["The learned potential PET-OMat, finite-difference Hessian to precondition DFT's relaxation, 3 runs (16 atoms): 11 to 14 s each on 4 vCPUs (AMD EPYC), summing to 38 s.", "VASP, optB86b-vdW relaxation in a fixed cell for the elastic constants, 2 runs (16 atoms, 10×10×10 k-mesh, spin-polarised, 4 steps): 2.5 to 2.7 h each on 32 vCPUs.", "VASP, optB86b-vdW relaxation in a fixed cell for the elastic constants, unfinished (16 atoms, 10×10×10 k-mesh, spin-polarised): 10 h on 32 vCPUs (AMD EPYC).", "Together these used 484 vCPU-hours."]}}